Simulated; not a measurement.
{"formula": "YGaF6", "space_group": "Fm-3m", "property": "Seebeck coefficient against doping and temperature", "of": {"carriers": "holes"}, "method": {"name": "Boltzmann equation at a constant relaxation time, on r²SCAN's bands with spin–orbit coupling", "program": "The DFT code and BoltzTraP2 26.3.1", "known_error": "In our only tests with gaps over 1 eV in r²SCAN, on three oxides and TiCoSb, whose gaps reach 2.2 eV, it fell short of all 14 measured coefficients, typically by a third."}, "notes": ["BoltzTraP2 interpolated the bands from 53 k-points that symmetry leaves distinct, and misses further points near the edges by about 1 meV.", "Each mass is that of one parabolic band with as many holes and the same conductivity or Seebeck coefficient.", "While one sign of carrier conducts, the coefficient depends on how the relaxation time changes with energy, and not on its length. The second set of values has scattering in proportion to the density of states, which in doped crystals missed measurements by more, nearly always falling short, and sometimes had the wrong sign.", "Doping only moves the Fermi level in the static crystal's bands, which is crude at 10²¹ per cm³. Phonon drag and polarons are left out, and whether the crystal can be so doped or so heated isn't calculated.", "The remaining notes are on the crystal's structure and ground state.", "The gap of a halide in r²SCAN is typically 25 to 35% too narrow, by our tests."], "caution": "Some of these results are doubtful; see the notes after them.", "structure": {"cell": {"a": 8.111}, "sites": [["Y", "4a", 0, 0, 0], ["Ga", "4b", 0.5, 0.5, 0.5], ["F", "24e", 0.2675, 0, 0]], "relaxed_in": "r²SCAN", "starting_structure": "a calculated one from the Alexandria database"}, "values": {"net_doping_per_cm3": [1e+18, 1e+19, 1e+20, 1e+21], "seebeck_coefficient_microvolt_per_K": {"300 K": [826, 628, 430, 232], "600 K": [880, 682, 484, 285], "900 K": [908, 710, 512, 313]}, "seebeck_coefficient_with_scattering_by_density_of_states_microvolt_per_K": {"300 K": [806, 608, 410, 217], "600 K": [870, 672, 474, 276], "900 K": [905, 707, 508, 310]}, "conductivity_over_relaxation_time_1e18_per_ohm_m_s": {"300 K": [0.0062, 0.062, 0.62, 6.1], "600 K": [0.0056, 0.056, 0.56, 5.5], "900 K": [0.0049, 0.049, 0.49, 4.9]}, "fermi_level_below_the_valence_band_top_eV": {"300 K": [-0.19, -0.13, -0.07, 0.0], "600 K": [-0.42, -0.3, -0.18, -0.06], "900 K": [-0.67, -0.5, -0.32, -0.13]}, "conductivity_mass_in_electron_masses": {"300 K": [4.5, 4.5, 4.5, 4.6], "600 K": [5.0, 5.0, 5.1, 5.1], "900 K": [5.7, 5.7, 5.7, 5.8]}, "seebeck_mass_in_electron_masses": {"300 K": [13, 13, 13, 13], "600 K": [10, 10, 10, 9.7], "900 K": [8.3, 8.3, 8.3, 8.1]}, "highest_power_factor_over_relaxation_time_1e10_W_per_m_K2_s": {"300 K": 33, "600 K": 45, "900 K": 48}, "doping_at_that_power_factor_per_cm3": {"300 K": 1e+21, "600 K": 1e+21, "900 K": 1e+21}, "seebeck_coefficient_at_that_power_factor_microvolt_per_K": {"300 K": 232, "600 K": 285, "900 K": 313}, "gap_of_these_bands_eV": 7.6}, "ground_state": {"method": "r²SCAN", "program": "dft", "energy_above_hull_meV_per_atom": 43, "magnetic_order": "none"}, "notes_on_the_results": {"notes": ["The bands have a gap of 7.60 eV, against a gap of 7.61 eV without spin–orbit coupling.", "Within 0.3 eV of their top, the valence bands have maxima at Γ (one valley, shared by 2 bands) and at Γ (one valley, 0.03 eV lower).", "The highest power factor is sought among the dopings of 10¹⁷ to 10²¹ per cm³ that give the coefficient the carriers' own sign, and leave the Fermi level within 0.5 eV of the gap. At 300, 600 and 900 K it is still rising at one of those limits."]}, "run_times": {"this_property": ["r²SCAN+SOC single point with band energies, 2 runs (8 atoms, 4×4×4 k-mesh): 10 s (bands at 2 k-points) and 17 s (bands at 20 k-points) on 4 vCPUs (Intel Xeon).", "r²SCAN+SOC single point with band energies (8 atoms, 4×4×4 k-mesh, bands at 59 k-points): 7 s on 16 vCPUs (Intel Xeon).", "BoltzTraP2, band interpolation and Boltzmann transport (8 atoms, 12 bands, 53 irreducible k-points): 7 s on 4 vCPUs (AMD EPYC).", "BoltzTraP2, band interpolation and search for valleys (8 atoms, 12 bands, 53 irreducible k-points): 3 s on 4 vCPUs (AMD EPYC).", "Together these used 4.3 vCPU-minutes."]}}